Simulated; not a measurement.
{"formula": "CsCr(AsO4)2", "space_group": "C2/m", "property": "band gap", "method": {"name": "HSE06, without phonons or spin–orbit coupling", "program": "dft", "known_error": "In our tests on 44 magnetic insulators of 3d metals, HSE06 missed the measured gap, mostly an edge of absorption, by 0.7 eV on average, and was usually too wide."}, "notes": ["The least direct gap is taken within one spin.", "HSE06 can hold up moments and open a false gap in a compound that is really a metal, as many with one d electron or a mixed valence are.", "Coordinates of k are in the reciprocal axes of the conventional cell.", "The remaining notes are on the crystal's structure and ground state.", "r²SCAN+U can choose the wrong magnetic order, or give one to a crystal that really has none."], "caution": "The crystal's structure or ground state is in some doubt; see the notes after the results.", "structure": {"cell": {"a": 8.196, "b": 5.301, "c": 8.863, "beta": 95.86}, "sites": [["Cs", "2a", 0, 0, 0], ["Cr", "2c", 0, 0, 0.5], ["As", "4i", 0.3738, 0, 0.6748], ["O", "4i", 0.2269, 0, 0.5224], ["O", "4i", 0.3192, 0, 0.8466], ["O", "8j", 0.0015, 0.2455, 0.3499]], "relaxed_in": "r²SCAN+U (U = 1 eV on Cr)", "starting_structure": "a calculated one from the Alexandria database"}, "values": {"band_gap_eV": 1.13, "gap_type": "indirect", "valence_top_at": "zone-boundary point k = (1, 0, −0.5)", "conduction_bottom_at": "Γ", "least_direct_gap_eV": 1.33, "least_direct_gap_at": "Γ", "sizes_of_the_largest_moments_within_atomic_spheres_μB": {"Cr": 1.07}}, "ground_state": {"method": "r²SCAN+U", "program": "dft", "energy_above_hull_meV_per_atom": 118, "band_gap_eV": 0.3, "magnetic_order": "ferromagnetic", "kind_of_order_is_decided_in_this_method": false}, "notes_on_the_results": {"notes": ["Both edges belong to the majority spin.", "The remaining notes are on the crystal's structure and ground state.", "The magnetic order is undecided, since the lowest states are too close to rank with confidence."]}, "run_times": {"this_property": ["HSE06 single point with band energies (12 atoms, 42 k-points, bands at 8 k-points, spin-polarised): 54 s on 16 vCPUs (Intel Xeon)."]}}